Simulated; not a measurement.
{"property": "formation energy and charge levels of a defect in a 2D semiconductor or insulator", "host": "monolayer WTe₂ (2H)", "formula": "WTe2", "defect": "an interstitial of W inside the layer", "symbol": "W_i", "series": ["Interstitials in monolayer WTe₂, with what is put in changing", "Monolayers with W as an interstitial, with the host changing"], "method": "Plane-wave PAW DFT in our DFT code, on a free-standing monolayer that repeats only in its plane, with no symmetry and no vibrations. r²SCAN+rVV10 made 93 rough relaxations in a cell of 36 sites at one k-point, from different sites, remade bonds, random moves and net spins, and from the lowest neutral shapes among 120 relaxations in the learned potential PET-MAD and in another. r²SCAN+rVV10 relaxed the lowest few at each charge in the main cell of 108 sites at Γ, and HSE06, which has no dispersion here, relaxed the lowest few of those, and each charge's shape at the next. r²SCAN+rVV10 also tried HSE06's lowest. rev-vdW-DF2 relaxed only r²SCAN+rVV10's lowest, or failing that HSE06's. Each of these three functionals has its own lattice, which is held. Forces were brought under 0.025 eV/Å. The charges from −2 to +2 were tried. The screened hybrid is a single point on HSE06's structure. It is r²SCAN with a share of exact exchange that follows the sheet's calculated screening, from 5% at short range to 100% at long range. Spin–orbit coupling is only in the values that name it, which are single points with any moment along the normal. Each listed charge's lowest state in the main cell was tested by our DFT code's search for lower electronic states. A charged cell is corrected to a lone defect by our own form of the dielectric-slab correction (after Komsa and others, Phys. Rev. X 4, 031044), with r²SCAN+rVV10's static polarisabilities and the far atoms' potentials. VASP 6.6.1 repeated r²SCAN+rVV10's structures as single points.", "lab_check_and_known_error": "This kind missed its lab check for levels, sites and ionisation energies, and passed it for the type of doping. The levels were measured by tunnelling in Mo and W dichalcogenides on substrates, while these sheets are free, and are themselves uncertain by 0.1 to 0.35 eV. With spin–orbit shifts added, HSE06's one-electron levels missed 21 measured depths by 0.30 eV on average (14% of the gap, against a mark of 10%), mostly by being shallower, and ordered 87% of clearly different pairs rightly. Its charge transition levels missed 12 by 0.29 eV (15%), the screened hybrid's by 0.27 (14%), and both ordered only 55% rightly. HSE06 had the measured type of doping in 24 of 26 cases, and the site, shape or spin in 10 of 14, some of them measured on thicker crystals, and two hosts' ionisation energies missed by 3% on average. Before doubtful measurements were set aside those were 25 of 29, 10 of 15 and, for three hosts, 6%. No formation energy was checked against a measurement. In r²SCAN+rVV10, and mostly in Mo and W dichalcogenides, a cell about twice as large moved formation energies and levels by 0.02 eV on average (under 1% of the mean energy or gap), though a shallow carrier's can move by 0.2. In that functional VASP repeated 49 formation energies to 0.02 eV on average (0.7% of their mean size), and 99 levels to under 0.01 eV (0.3% of the gap). In 59 cases from across this kind, a search with three times the starts found an HSE06 state that was over 0.1 eV lower (4% of a typical gap) at 10 of 195 charges, by up to 0.85 eV, though at none in a Mo or W dichalcogenide.", "definitions": "A defect counts as named while its guests stay near their sites and no other atom leaves its own by most of a bond. Other defects of the same atoms, such as swaps, weren't searched in full. Charge transition levels are thermodynamic, between the lowest shapes and spins found at each charge, and include the weakly screened energy of charging a sheet in vacuum. Of the band gaps, only the screened hybrid's and G₀W₀'s have that energy too, so a level just beyond another method's edge (a negative depth) can be inside a free sheet's gap. The screened hybrid's depths can be a few tenths of an eV too large, as its gap is mostly wider than G₀W₀'s and lacks spin–orbit coupling. A substrate or a dielectric would narrow the gap, and make donors and acceptors shallower. A carrier spreads over the cell if its mean weight on the outer half of the atoms is over 60% of that on all. A charge that is only such a carrier isn't counted, and a method that doesn't hold a charge has no value for its levels. A defect that is positive at mid-gap acts as a donor, and one that is negative as an acceptor, while a neutral one may still be a deep trap. There two charges are given where a level lies within 0.1 eV, and a neutral defect's spread carrier counts as given up. The screening length is 2π times the in-plane polarisability. One-electron levels are Kohn–Sham eigenvalues above that method's valence band, aligned by the far atoms with no charge correction. They're among the ten bands on either side of the last filled one, less those that spread over the cell. Without spin or spin–orbit coupling each holds two electrons. HSE06's solid reservoirs have r²SCAN+rVV10's cells, which are scaled to its own minimum unless they hold layers, chains or molecules. In a limit that is rich in one of the host's elements, the monolayer sets the other's, and no further compound is considered. A method in which the monolayer is unstable against its elements has no such limits. Heights count from the bent sheet, and nearest atoms are in Å from the defect's middle, with z along the normal. Moments are Hirshfeld's. A small v is a vacancy.", "notes": ["This semiconducting 2H form of WTe₂ is metastable. In r²SCAN+rVV10 the 1T′ monolayer is 0.12 eV lower for each formula unit.", "W_i(-2) has another spin within 0.05 eV in HSE06, so its spin is undecided.", "In HSE06 the level to the charge +2 lies well inside the valence band, and isn't listed.", "In HSE06 the charge -1 is stable over less than 0.15 eV, which is within the method's error."], "host_values": {"lattice_constants_Å": {"HSE06": [3.52], "r²SCAN+rVV10": [3.538], "rev-vdW-DF2": [3.541]}, "bonds_in_HSE06_Å": {"W–Te": [2.71]}, "band_gap_eV": {"HSE06": 1.53, "screened hybrid": 1.9, "r²SCAN+rVV10": 1.18, "rev-vdW-DF2": 1.1, "r²SCAN+rVV10 with spin–orbit coupling": 0.86, "G₀W₀ from r²SCAN, on HSE06's structure": 1.71}, "valence_band_from_the_vacuum_eV": {"HSE06": -5.0, "screened hybrid": -5.2, "r²SCAN+rVV10": -4.88, "rev-vdW-DF2": -4.9, "r²SCAN+rVV10 with spin–orbit coupling": -4.59}, "static_screening_length_in_r²SCAN+rVV10_Å": 61.4, "carriers_trapped_by_the_perfect_sheet": {"about": "In the same cells and methods, the sheet with no defect was searched for a pair of holes or of electrons that traps itself, from joined atoms and broken bonds, and in HSE06 for a single carrier, from a few distortions. A positive depth means that they are lower trapped than in the band, and a negative one that the state is metastable. No barrier to trapping was calculated, and none of this was checked against a measurement.", "states": [{"carriers": "an electron", "structure_in_HSE06": "No bond is made or broken. The largest moment is 0.49 μB, on W.", "transition": "(0/-1)", "below_the_conduction_band_eV": {"HSE06": -0.28, "screened hybrid": -0.08}}]}, "formation_energy_eV_per_formula_unit": {"HSE06": -0.39, "r²SCAN+rVV10": 0.01, "rev-vdW-DF2": 0.06}}, "formation_energy_when_neutral_eV": {"from bcc W": {"HSE06": 2.34, "r²SCAN+rVV10": 2.43, "rev-vdW-DF2": 2.46, "r²SCAN+rVV10 in VASP": 2.45}, "W-rich": {"HSE06": 2.34}, "Te-rich": {"HSE06": 2.73}}, "energy_released_as_the_free_neutral_atom_joins_the_sheet_eV": {"HSE06": 5.32, "r²SCAN+rVV10": 5.93, "rev-vdW-DF2": 6.28}, "charge_with_the_Fermi_level_at_mid_gap": {"HSE06": "0", "screened hybrid": "0", "r²SCAN+rVV10": "0", "rev-vdW-DF2": "0"}, "charges_stable_within_the_gap": {"HSE06": [1, 0, -1], "screened hybrid": [1, 0, -1]}, "charge_transition_levels": [{"transition": "(+1/0)", "from_the_vacuum_eV": {"HSE06": -4.69, "screened hybrid": -4.67, "r²SCAN+rVV10": -4.71, "rev-vdW-DF2": -4.8, "r²SCAN+rVV10 with spin–orbit coupling": -4.66, "r²SCAN+rVV10 in VASP": -4.71}, "above_the_valence_band_eV": {"HSE06": 0.31, "screened hybrid": 0.54, "r²SCAN+rVV10": 0.17, "rev-vdW-DF2": 0.09, "r²SCAN+rVV10 with spin–orbit coupling": -0.07}, "below_the_conduction_band_eV": {"HSE06": 1.22, "screened hybrid": 1.37, "r²SCAN+rVV10": 1.0, "rev-vdW-DF2": 1.0, "r²SCAN+rVV10 with spin–orbit coupling": 0.93}}, {"transition": "(0/-1)", "from_the_vacuum_eV": {"HSE06": -3.62, "screened hybrid": -3.61, "r²SCAN+rVV10": -3.67, "rev-vdW-DF2": -3.71, "r²SCAN+rVV10 with spin–orbit coupling": -3.65, "r²SCAN+rVV10 in VASP": -3.67}, "above_the_valence_band_eV": {"HSE06": 1.38, "screened hybrid": 1.59, "r²SCAN+rVV10": 1.21, "rev-vdW-DF2": 1.18, "r²SCAN+rVV10 with spin–orbit coupling": 0.94}, "below_the_conduction_band_eV": {"HSE06": 0.15, "screened hybrid": 0.31, "r²SCAN+rVV10": -0.03, "rev-vdW-DF2": -0.09, "r²SCAN+rVV10 with spin–orbit coupling": -0.09}}, {"transition": "(-1/-2)", "from_the_vacuum_eV": {"HSE06": -3.11, "screened hybrid": -3.09, "r²SCAN+rVV10": -3.11, "rev-vdW-DF2": -3.11, "r²SCAN+rVV10 with spin–orbit coupling": -3.09, "r²SCAN+rVV10 in VASP": -3.12}, "above_the_valence_band_eV": {"HSE06": 1.89, "screened hybrid": 2.11, "r²SCAN+rVV10": 1.76, "rev-vdW-DF2": 1.79, "r²SCAN+rVV10 with spin–orbit coupling": 1.5}, "below_the_conduction_band_eV": {"HSE06": -0.36, "screened hybrid": -0.21, "r²SCAN+rVV10": -0.59, "rev-vdW-DF2": -0.69, "r²SCAN+rVV10 with spin–orbit coupling": -0.64}, "notes_on_the_results": {"caution": ["In HSE06 and the screened hybrid the perfect sheet's own level for trapped electrons is deeper than this one or within 0.2 eV of it, so in this step the defect holds them little better, if at all."]}}], "agreement_of_the_methods": "HSE06, r²SCAN+rVV10 and rev-vdW-DF2 agree on the sign of the formation energy from the elements, and span 0.12 eV, or 5% of the largest. HSE06, screened hybrid, r²SCAN+rVV10 and rev-vdW-DF2 agree on its charge at mid-gap. From the vacuum, the 4 functionals' (+1/0) levels span 0.13 eV, or 9% of HSE06's gap. From the vacuum, the 4 functionals' (0/-1) levels span 0.10 eV, or 7% of HSE06's gap. From the vacuum, the 4 functionals' (-1/-2) levels span 0.02 eV, or 1% of HSE06's gap.", "states": [{"charge": 1, "method": "HSE06", "net_spin_μB": 1, "structure": "One W lies in the sheet's middle plane, in a hollow, with 3 W at 2.61, 2.64 and 2.85 Å and 6 Te at 2.70 (×2), 2.74 (×2) and 2.85 (×2) Å. One W lies in the sheet's middle plane, in a hollow, with 3 W at 2.60, 2.64 and 2.85 Å and 6 Te at 2.70 (×2), 2.74 (×2) and 2.85 (×2) Å. A site of W is empty, and around it Te–Te is 3.54 (×2), 3.67 (×2), 3.75 and 3.86 (×4) Å, against 3.52 and 3.59 Å in the perfect sheet.", "largest_moments_μB": ["W 0.41", "W 0.41", "W 0.10", "W -0.05", "W -0.05"], "Bader_charges_e": ["W +0.59", "W +0.59"], "one_electron_levels_in_the_gap_eV": {"HSE06": ["0.01: up, filled, 69% on W, 31% on Te", "0.05: up, filled, 71% on W, 29% on Te", "1.14: up, empty, 66% on W, 34% on Te", "1.35: up, empty, 78% on W, 22% on Te", "1.51: up, empty, 66% on W, 34% on Te", "0.08: down, filled, 69% on W, 31% on Te", "0.89: down, empty, 70% on W, 30% on Te", "1.20: down, empty, 65% on W, 35% on Te", "1.36: down, empty, 79% on W, 21% on Te", "1.51: down, empty, 66% on W, 34% on Te"], "r²SCAN+rVV10 with spin–orbit coupling": ["0.30: empty", "0.63: empty", "0.66: empty"]}, "charge_correction_eV": 0.67, "nearest_atoms": ["W 0.97 1.09 0.00", "W -0.46 -1.38 0.00", "W 1.66 -2.90 0.00", "W 3.34 0.01 0.00", "W 1.15 3.72 0.00", "W -2.64 -2.86 0.00", "Te -0.56 2.44 1.77", "Te -0.56 2.44 -1.77", "Te -2.39 -0.74 1.77", "Te -2.39 -0.74 -1.77", "Te 1.46 -0.85 1.87", "Te 1.46 -0.85 -1.87", "Te 2.93 2.27 1.70", "Te 2.93 2.27 -1.70", "Te -0.50 -3.68 1.70", "Te -0.50 -3.68 -1.70", "W -4.18 0.32 0.00", "W -2.36 3.46 0.00"], "next_states_found": [{"higher_by_eV": {"HSE06": 0.47}, "net_spin_μB": 3, "structure": "One W lies in the sheet's middle plane, in a hollow, with 3 W at 2.62 (×2) and 2.90 Å and 6 Te at 2.68 (×2), 2.76 (×2) and 2.87 (×2) Å. One W lies in the sheet's middle plane, in a hollow, with 3 W at 2.62 (×2) and 2.90 Å and 6 Te at 2.68 (×2), 2.76 (×2) and 2.87 (×2) Å. A site of W is empty, and around it Te–Te is 3.58 (×2), 3.71, 3.75 (×2) and 3.86 (×4) Å, against 3.52 and 3.59 Å in the perfect sheet. Of the host's atoms, these have drawn together: W–W from 3.52 to 3.16 Å (×2)."}]}, {"charge": 0, "method": "HSE06", "net_spin_μB": 0, "structure": "One W lies in the sheet's middle plane, in a hollow, with 3 W at 2.61, 2.64 and 2.82 Å and 6 Te at 2.69 (×2), 2.74 (×2) and 2.85 (×2) Å. One W lies in the sheet's middle plane, in a hollow, with 3 W at 2.61, 2.64 and 2.82 Å and 6 Te at 2.69 (×2), 2.74 (×2) and 2.85 (×2) Å. A site of W is empty, and around it Te–Te is 3.50 (×2), 3.55 (×2), 3.73 and 3.87 (×4) Å, against 3.52 and 3.59 Å in the perfect sheet.", "Bader_charges_e": ["W +0.59", "W +0.59"], "one_electron_levels_in_the_gap_eV": {"HSE06": ["0.05: filled, 71% on W, 29% on Te", "0.27: filled, 70% on W, 30% on Te", "1.26: empty, 64% on W, 36% on Te", "1.38: empty, 78% on W, 22% on Te"], "r²SCAN+rVV10 with spin–orbit coupling": ["0.09 (×2): filled", "0.72 (×2): empty"]}, "nearest_atoms": ["W 0.96 1.07 0.00", "W -0.45 -1.37 0.00", "W 1.65 -2.92 0.00", "W 3.35 0.03 0.00", "W -2.65 -2.83 0.00", "W 1.13 3.71 0.00", "Te -0.60 2.39 1.75", "Te -0.60 2.39 -1.75", "Te -2.37 -0.68 -1.75", "Te -2.37 -0.68 1.75", "Te 1.49 -0.86 -1.86", "Te 1.49 -0.86 1.86", "Te -0.52 -3.66 -1.70", "Te 2.92 2.28 1.70", "Te 2.92 2.28 -1.70", "Te -0.52 -3.66 1.70", "W -4.14 0.43 0.00", "W -2.45 3.37 0.00"], "next_states_found": [{"higher_by_eV": {"HSE06": 0.34}, "net_spin_μB": 2, "structure": "One W lies in the sheet's middle plane, in a hollow, with 3 W at 2.61, 2.64 and 2.84 Å and 6 Te at 2.70 (×2), 2.74 (×2) and 2.86 (×2) Å. One W lies in the sheet's middle plane, in a hollow, with 3 W at 2.61, 2.64 and 2.84 Å and 6 Te at 2.70 (×2), 2.74 (×2) and 2.86 (×2) Å. A site of W is empty, and around it Te–Te is 3.54 (×2), 3.70 (×2), 3.72 and 3.88 (×4) Å, against 3.52 and 3.59 Å in the perfect sheet."}]}, {"charge": -1, "method": "HSE06", "net_spin_μB": 1, "structure": "One W lies in the sheet's middle plane, in a hollow, with 3 W at 2.62, 2.64 and 2.82 Å and 6 Te at 2.69 (×2), 2.73 (×2) and 2.85 (×2) Å. One W lies in the sheet's middle plane, in a hollow, with 3 W at 2.62, 2.66 and 2.82 Å and 6 Te at 2.69 (×2), 2.73 (×2) and 2.84 (×2) Å. A site of W is empty, and around it Te–Te is 3.45, 3.49, 3.56 (×2), 3.70, 3.87 (×2) and 3.91 (×2) Å, against 3.52 and 3.59 Å in the perfect sheet. Of the host's atoms, these have drawn together: W–W from 3.52 to 3.17 Å.", "largest_moments_μB": ["W 0.51", "W 0.12", "W 0.06"], "Bader_charges_e": ["W +0.58", "W +0.58"], "one_electron_levels_in_the_gap_eV": {"HSE06": ["0.10: up, filled, 71% on W, 29% on Te", "0.31: up, filled, 70% on W, 30% on Te", "0.87: up, filled, 73% on W, 27% on Te", "1.32: up, empty, 72% on W, 27% on Te", "0.13: down, filled, 71% on W, 29% on Te", "0.31: down, filled, 70% on W, 30% on Te", "1.32: down, empty, 66% on W, 34% on Te"], "r²SCAN+rVV10 with spin–orbit coupling": ["0.13 (×2): filled", "0.61: filled", "0.76 (×2): empty"]}, "charge_correction_eV": 0.63, "nearest_atoms": ["W 0.97 1.07 0.00", "W -0.45 -1.37 0.00", "W 3.37 0.03 0.00", "W 1.65 -2.93 0.00", "W 1.12 3.70 0.00", "W -2.65 -2.87 0.00", "Te -0.61 2.38 1.74", "Te -0.61 2.38 -1.74", "Te -2.40 -0.69 1.72", "Te -2.40 -0.69 -1.73", "Te 1.50 -0.87 1.85", "Te 1.50 -0.87 -1.85", "Te -0.52 -3.64 1.70", "Te -0.52 -3.64 -1.71", "Te 2.91 2.28 1.70", "Te 2.91 2.28 -1.70", "W -2.45 3.38 0.00", "W -4.20 0.42 0.00"]}, {"charge": -2, "method": "HSE06", "net_spin_μB": 2, "structure": "One W lies in the sheet's middle plane, in a hollow, with 3 W at 2.62, 2.65 and 2.84 Å and 6 Te at 2.70 (×2), 2.72 (×2) and 2.83 (×2) Å. One W lies in the sheet's middle plane, in a hollow, with 3 W at 2.62, 2.65 and 2.84 Å and 6 Te at 2.70 (×2), 2.72 (×2) and 2.83 (×2) Å. A site of W is empty, and around it Te–Te is 3.45 (×2), 3.58 (×2), 3.79 and 3.83 (×4) Å, against 3.52 and 3.59 Å in the perfect sheet. Of the host's atoms, these have drawn together: W–W from 3.52 to 3.09 Å (×2).", "largest_moments_μB": ["W 0.70", "W 0.70", "W 0.07", "W 0.07", "W 0.06", "W -0.06", "W -0.06"], "Bader_charges_e": ["W +0.58", "W +0.58"], "one_electron_levels_in_the_gap_eV": {"HSE06": ["0.11: up, filled, 71% on W, 29% on Te", "0.33: up, filled, 70% on W, 29% on Te", "0.56: up, filled, 74% on W, 26% on Te", "0.70: up, filled, 72% on W, 28% on Te", "0.13: down, filled, 72% on W, 28% on Te", "0.34: down, filled, 70% on W, 30% on Te", "1.45: down, empty, 60% on W, 40% on Te"], "r²SCAN+rVV10 with spin–orbit coupling": ["0.15 (×2): filled", "0.42: filled", "0.52: filled", "0.85: empty"]}, "charge_correction_eV": 2.59, "nearest_atoms": ["W 0.98 1.07 0.00", "W -0.44 -1.38 0.00", "W 1.73 -2.85 0.00", "W 3.33 -0.08 0.00", "W 1.15 3.72 0.00", "W -2.64 -2.86 0.00", "Te -0.60 2.41 1.72", "Te -0.60 2.41 -1.73", "Te -2.39 -0.69 -1.73", "Te -2.39 -0.69 1.73", "Te 1.44 -0.83 1.89", "Te 1.44 -0.83 -1.89", "Te 2.93 2.26 1.67", "Te 2.93 2.26 -1.67", "Te -0.50 -3.67 -1.67", "Te -0.50 -3.67 1.67", "W -4.19 0.42 0.00", "W -2.46 3.41 0.00"], "next_states_found": [{"higher_by_eV": {"HSE06": 0.01}, "net_spin_μB": 0, "structure": "One W lies in the sheet's middle plane, in a hollow, with 3 W at 2.62, 2.65 and 2.84 Å and 6 Te at 2.70 (×2), 2.72 (×2) and 2.83 (×2) Å. One W lies in the sheet's middle plane, in a hollow, with 3 W at 2.62, 2.65 and 2.84 Å and 6 Te at 2.70 (×2), 2.72 (×2) and 2.83 (×2) Å. A site of W is empty, and around it Te–Te is 3.45 (×2), 3.58 (×2), 3.80 and 3.82 (×4) Å, against 3.52 and 3.59 Å in the perfect sheet. Of the host's atoms, these have drawn together: W–W from 3.52 to 3.09 Å (×2). Its moments are opposed (a broken-symmetry state), so this isn't a true gap between multiplets."}, {"higher_by_eV": {"HSE06": 0.18}, "net_spin_μB": 0, "structure": "One W lies in the sheet's middle plane, in a hollow, with 3 W at 2.62, 2.65 and 2.83 Å and 6 Te at 2.69 (×2), 2.72 (×2) and 2.84 (×2) Å. One W lies in the sheet's middle plane, in a hollow, with 3 W at 2.62, 2.65 and 2.83 Å and 6 Te at 2.70 (×2), 2.72 (×2) and 2.84 (×2) Å. A site of W is empty, and around it Te–Te is 3.45 (×2), 3.58 (×2), 3.67 and 3.89 (×4) Å, against 3.52 and 3.59 Å in the perfect sheet. Of the host's atoms, these have drawn together: W–W from 3.52 to 3.13 Å (×2)."}]}], "lowest_neutral_shapes_of_the_search": [{"method": "r²SCAN+rVV10, roughly, in the small cell", "above_the_lowest_eV": 0.0, "net_spin_μB": 0, "structure": "One W lies in the sheet's middle plane, in a hollow, with 3 W at 2.61, 2.67 and 2.83 Å and 6 Te at 2.69 (×2), 2.74 (×2) and 2.86 (×2) Å. One W lies in the sheet's middle plane, in a hollow, with 3 W at 2.61, 2.66 and 2.83 Å and 6 Te at 2.69 (×2), 2.73 (×2) and 2.85 (×2) Å. A site of W is empty, and around it Te–Te is 3.47, 3.52, 3.60 (×2), 3.74 and 3.85 (×4) Å, against 3.54 and 3.60 Å in the perfect sheet. Of the host's atoms, these have drawn together: W–W from 3.54 to 3.16 Å (×2) and W–W from 3.54 to 3.18 Å."}, {"method": "r²SCAN+rVV10, roughly, in the small cell", "above_the_lowest_eV": 0.79, "net_spin_μB": 0, "structure": "One W lies in the sheet's middle plane, in a hollow, with 3 W at 2.53 (×2) and 2.57 Å and 6 Te at 2.74 (×5) and 2.76 Å. Of the host's atoms, these have drawn together: W–W from 3.54 to 2.91 Å, W–W from 3.54 to 2.92 Å, W–W from 3.54 to 2.98 Å (×2), W–W from 3.54 to 2.99 Å and W–W from 3.54 to 3.06 Å (×2)."}, {"method": "r²SCAN+rVV10, roughly, in the small cell", "above_the_lowest_eV": 1.05, "net_spin_μB": 2, "structure": "One W lies in the sheet's middle plane, in a hollow, with 3 W at 2.54 and 2.56 (×2) Å and 6 Te at 2.71 (×4) and 2.77 (×2) Å. Of the host's atoms, these have drawn together: W–W from 3.54 to 3.07 Å (×2), W–W from 3.54 to 3.08 Å (×2), W–W from 3.54 to 3.13 Å and W–W from 3.54 to 3.14 Å."}, {"method": "r²SCAN+rVV10, roughly, in the small cell", "above_the_lowest_eV": 1.9, "net_spin_μB": 2, "structure": "One W lies 0.59 Å from the sheet's middle plane, in a hollow, with 3 W at 2.51 (×2) and 2.58 Å and 5 Te at 2.65, 2.71 (×2) and 2.80 (×2) Å. Of the host's atoms, these have drawn together: W–W from 3.54 to 2.64 Å, W–W from 3.54 to 2.69 Å, W–W from 3.54 to 2.90 Å, W–W from 3.54 to 2.91 Å and W–W from 3.54 to 2.93 Å, among others. Of the host's atoms, these have drawn apart: Te–W from 2.72 to 3.98 Å and Te–W from 2.72 to 4.01 Å. The sheet bends by 0.2 Å across the cell."}], "run_times": ["r²SCAN+rVV10 single point in our DFT code (36 atoms): 15 s on 4 vCPUs (AMD EPYC).", "r²SCAN+rVV10 rough relaxations of the search, up to eight in turn, in our DFT code, 19 runs (37 atoms): 22 to 2,033 s each on 4 vCPUs (AMD EPYC, Intel Xeon).", "relaxations with a learned potential, and not DFT (37 atoms): 9 s on one shared H100.", "relaxations with the learned potential PET-MAD, and not DFT (37 atoms): 113 s on 16 vCPUs (AMD EPYC).", "r²SCAN+rVV10 single point in our DFT code, 7 runs (108 to 109 atoms): 45 to 193 s each on 16 vCPUs (AMD EPYC, Intel Xeon).", "r²SCAN+rVV10 relaxation in our DFT code, 13 runs (109 atoms): 113 to 456 s each on 16 vCPUs (AMD EPYC, Intel Xeon).", "HSE06 single point in our DFT code (108 atoms): 13 s on one H100.", "HSE06 relaxation in our DFT code, 9 runs (109 atoms): 12 to 23 s each on one H200.", "HSE06 relaxation in our DFT code, 4 runs (109 atoms): 17 to 32 s each on one H100.", "HSE06 search for a lower electronic state in our DFT code, 4 runs (109 atoms): 42 to 87 s each on one H200.", "r²SCAN+rVV10 search for a lower electronic state in our DFT code, 7 runs (109 atoms): 332 to 1,143 s each on 16 vCPUs (AMD EPYC, Intel Xeon).", "screened hybrid single point in our DFT code (108 atoms): 33 s on one H200.", "screened hybrid single point with a search for a lower electronic state in our DFT code, 4 runs (109 atoms): 47 to 156 s each on one H200.", "rev-vdW-DF2 single point in our DFT code (108 atoms): 26 s on 16 vCPUs (AMD EPYC).", "rev-vdW-DF2 relaxation with a search for a lower electronic state in our DFT code, 5 runs (109 atoms): 96 to 883 s each on 16 vCPUs (Intel Xeon).", "r²SCAN+rVV10 spin–orbit single point in our DFT code (108 atoms): 17 s on one H200.", "r²SCAN+rVV10 spin–orbit single point with a search for a lower electronic state in our DFT code, 4 runs (109 atoms): 20 to 82 s each on one H200.", "HSE06 search for a lower electronic state in our DFT code, 2 runs (109 atoms): 56 to 135 s each on one H100.", "screened hybrid single point with a search for a lower electronic state in our DFT code (109 atoms): 170 s on one H100.", "r²SCAN+rVV10 spin–orbit single point with a search for a lower electronic state in our DFT code (109 atoms): 59 s on one H100."]}